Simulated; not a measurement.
{"formula": "IrSe2", "space_group": "Pnma", "property": "relaxed structure and ground state", "method": {"name": "HSEsol", "program": "dft", "in_general": "The crystal is relaxed with density functional theory in a plane-wave PAW code, using HSEsol, a hybrid of PBEsol with a quarter of exact exchange at short range, with spin. DFT starts from a learned potential's guess (PET-MAD or PET-OMat) where that lies near the starting structure, and from the starting structure too where the guess goes far. A few collinear magnetic orders are tried wherever a moment survives, and the relaxation keeps the starting symmetry unless such an order lowers it. All this is at 0 K, for perfectly ordered crystals, without zero-point energy, spin–orbit coupling, a Hubbard U or long-range dispersion forces. Here r²SCAN relaxes each crystal first and searches its magnetic orders. HSEsol then relaxes it again on a coarser k-mesh, and its energy is corrected to the usual mesh by the change that r²SCAN shows between the two. In HSE06, where we tested it, that leaves an error of about 2 meV per atom in an insulator, and up to 20 in a metal. Where both functionals give a crystal no moments and a gap of over 0.15 eV, and r²SCAN shows that the coarser mesh displaces its structure, that is corrected in the same way.", "caveats": ["HSEsol keeps HSE06's screening length, which HSE06's authors chose partly by its agreement with 13 solids' measured band gaps, and this crystal may have been among them."]}, "values": {"volume_Å3_per_atom": 19.02, "density_g_per_cm3": 10.19, "formation_energy_eV_per_atom": -0.536, "band_gap_eV": 0.8, "least_direct_gap_eV": 1.15, "magnetic_order": "none"}, "structure": {"cell": {"a": 20.763, "b": 3.728, "c": 5.896}, "sites": [["Ir", "4c", 0.0767, 0.25, 0.0691], ["Ir", "4c", 0.3045, 0.25, 0.0563], ["Se", "4c", 0.1222, 0.25, 0.4525], ["Se", "4c", 0.2629, 0.25, 0.6772], ["Se", "4c", 0.3602, 0.25, 0.4272], ["Se", "4c", 0.4906, 0.25, 0.7242]], "relaxed_in": "HSEsol", "starting_structure": "a measured one from the Crystallography Open Database", "before_relaxation": {"space_group": "Pnma", "cell": {"a": 20.94, "b": 3.74, "c": 5.93}, "sites": [["Ir", "4c", 0.076, 0.25, 0.073], ["Ir", "4c", 0.304, 0.25, 0.058], ["Se", "4c", 0.121, 0.25, 0.455], ["Se", "4c", 0.263, 0.25, 0.676], ["Se", "4c", 0.363, 0.25, 0.426], ["Se", "4c", 0.493, 0.25, 0.73]]}}, "measured": ["Measured at an unlisted temperature: a = 20.940 Å, b = 3.740 Å and c = 5.930 Å (Wyckoff, Crystal Structures, volume 1, 1963; COD 9009096). The relaxed volume is 1.7% smaller. In the measured cell, the relaxed fractional coordinates put every atom within 0.07 Å of its measured place."], "notes_on_the_results": {"notes": ["Relaxed IrSe₂: space group Pnma, 24 atoms in the primitive cell, 19.02 Å³ per atom, 10.19 g/cm³", "Neighbours: Ir1 has 6 Se at 2.43 to 2.50 Å [IrSe₆ octahedron, angles 82 to 100°]. Ir2 has 6 Se at 2.40 to 2.48 Å [IrSe₆ octahedron, angles 81 to 100°]. Se1 has 3 Ir (1 at 2.45 and 2 at 2.48 Å). Se2 has 3 Ir (1 at 2.40 and 2 at 2.44 Å) and 1 Se at 2.50 Å. Se3 has 3 Ir (2 at 2.43 and 1 at 2.47 Å) and 1 Se at 2.50 Å. Se4 has 3 Ir (1 at 2.49 and 2 at 2.50 Å). The shortest Ir–Ir distance is 3.73 Å.", "Formation energy: −0.536 eV per atom, from fcc Ir (space group Fm-3m) and trigonal Se (space group P3_121).", "Magnetism: no moments. No lower state with moments came from a search in r²SCAN, or from a start with high spins in HSEsol.", "r²SCAN had relaxed the crystal to 19.82 Å³ per atom.", "Band gap (HSEsol): 0.80 eV, indirect, from a point near k = (0, 0.14, 0) to the zone-boundary point k = (0, 0.5, 0.5). The least direct gap is 1.15 eV, at a point near k = (0, 0, 0.1). On this structure r²SCAN's gap is 0.36 eV, and its least direct gap is 0.76 eV. Here k is in the reciprocal axes of the conventional cell."]}, "run_times": {"this_calculation": ["r²SCAN single point, 4 runs (24 atoms): from 10 s (18 k-points) to 32 s (30 k-points, spin-polarised, light settings) on 4 vCPUs (AMD EPYC), summing to 91 s.", "r²SCAN single point, 3 runs (24 atoms): from 11 s (80 k-points) to 20 s (128 k-points) on 16 vCPUs (AMD EPYC), summing to 43 s.", "r²SCAN relaxation (24 atoms, 40 k-points, 8 steps): 36 s on 16 vCPUs (AMD EPYC).", "HSEsol single point, 2 runs (24 atoms, 18 k-points): 2.4 to 2.7 min each on 16 vCPUs (AMD EPYC).", "HSEsol single point, 3 runs (24 atoms): from 3.1 min (42 k-points) to 7.7 min (18 k-points, spin-polarised) on 32 vCPUs, summing to 17 min.", "PBEsol+U single point (24 atoms, 8 k-points, spin-polarised): 17 s on 4 vCPUs (AMD EPYC).", "HSEsol relaxation (24 atoms, 18 k-points, 7 steps): 11 min on 16 vCPUs (AMD EPYC).", "r²SCAN single point with band energies, 3 runs (24 atoms, 48 k-points): from 11 s (bands at 25 k-points) to 20 s (bands at 82 k-points) on 16 vCPUs (AMD EPYC), summing to 48 s.", "HSEsol single point with band energies (24 atoms, 42 k-points, bands at 8 k-points): 6.2 min on 32 vCPUs (AMD EPYC).", "Together these used 17 vCPU-hours."]}}